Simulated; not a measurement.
{"formula": "Li3BaSr2BiSb2", "space_group": "Amm2", "property": "relaxed structure and formation energy", "method": {"name": "r²SCAN+rVV10", "program": "dft"}, "notes": ["A learned potential took the relaxation's first steps, and DFT finished it. No distortion of lower symmetry was looked for, except any that an order of spins or orbitals brings, so the crystal may be unstable against one.", "The values with spin–orbit coupling rest on a further run, with no atom moved. All the others leave it out.", "The hull is built from a list of measured and predicted phases of these elements, in the same method. Most of those were relaxed by a learned potential and then loosely by DFT, which in a few left the potential's cell as it was.", "Without spin–orbit coupling, which lowers free atoms of Tl, Pb, Bi and Po, the cohesive energy is too high.", "A label such as Li1 counts that element's sites, in the structure's order.", "Our list of phases has no other structure of this formula, so none was compared.", "Without spin–orbit coupling, the gap in r²SCAN+rVV10 of a compound of Pb, Bi or Po can be far wider than the real one, as it is in PbTe and Bi₂Te₃.", "With spin–orbit coupling a gap in r²SCAN+rVV10 is usually too narrow, so it needn't be nearer the real one than the gap without."], "structure": {"cell": {"a": 4.838, "b": 13.983, "c": 7.932}, "sites": [["Li", "2a", 0, 0, 0], ["Li", "4d", 0, 0.1228, 0.3518], ["Ba", "2b", 0.5, 0, 0.6662], ["Sr", "4e", 0.5, 0.2127, 0.0227], ["Bi", "2b", 0.5, 0, 0.2262], ["Sb", "4d", 0, 0.1726, 0.7359]], "relaxed_in": "r²SCAN+rVV10", "before_relaxation": {"source": "a calculated one from the Open Quantum Materials Database", "space_group": "Amm2", "cell": {"a": 4.843, "b": 14.025, "c": 7.943}, "sites": [["Li", "2a", 0, 0, 0], ["Li", "4d", 0, 0.1228, 0.3532], ["Ba", "2b", 0.5, 0, 0.6678], ["Sr", "4e", 0.5, 0.2132, 0.0239], ["Bi", "2b", 0.5, 0, 0.2274], ["Sb", "4d", 0, 0.1727, 0.7373]]}}, "values": {"formation_energy_eV_per_atom": -1.062, "energy_above_hull_meV_per_atom": 42, "cohesive_energy_eV_per_atom": 3.19, "band_gap_eV": 1.17, "gap_is_direct": true, "least_direct_gap_eV": 1.17, "density_g_per_cm3": 4.86, "volume_Å3_per_atom": 29.81, "magnetic_order": "none", "formation_energy_with_spin_orbit_eV_per_atom": -1.055, "band_gap_with_spin_orbit_eV": 0.87, "least_direct_gap_with_spin_orbit_eV": 0.87, "dimensions_of_bonding": 3, "is_polar": true, "nearest_neighbours_Å": {"Li–Sb": 3.0, "Li–Bi": 3.01, "Sr–Sb": 3.36, "Ba–Sb": 3.46}, "neighbours": {"Li1": "2 Bi at 3.01 Å, 2 Sb at 3.20 Å, 2 Li at 3.28 Å, 2 Ba at 3.59 Å and 4 Sr at 3.84 Å", "Li2": "2 Sb at 3.00 and 3.13 Å, 2 Bi at 3.13 Å, 2 Li at 3.28 and 3.43 Å, 4 Sr (2 at 3.60 and 2 at 3.77 Å) and 2 Ba at 3.88 Å", "Ba": "4 Sb at 3.46 Å, 1 Bi at 3.49 Å, 6 Li (2 at 3.59 and 4 at 3.88 Å) and 4 Sr (2 at 4.10 and 2 at 4.17 Å)", "Sr": "4 Sb (2 at 3.36 and 2 at 3.37 Å), 1 Bi at 3.38 Å, 6 Li (2 at 3.60, 2 at 3.77 and 2 at 3.84 Å), 2 Sr at 4.10 Å and 2 Ba at 4.10 and 4.17 Å", "Bi": "6 Li (2 at 3.01 and 4 at 3.13 Å), 2 Sr at 3.38 Å and 1 Ba at 3.49 Å", "Sb": "3 Li (1 at 3.00, 1 at 3.13 and 1 at 3.20 Å), 4 Sr (2 at 3.36 and 2 at 3.37 Å) and 2 Ba at 3.46 Å"}, "lowest_mixture_of_other_formulas": [{"formula": "LiSrSb", "space_group": "Pnma", "share_of_atoms": 0.667, "formation_energy_eV_per_atom": -1.14, "structure_is_from": "the Materials Project"}, {"formula": "LiBaBi", "space_group": "P6_3/mmc", "share_of_atoms": 0.333, "formation_energy_eV_per_atom": -1.034, "structure_is_by_analogy": true}], "energy_above_that_mixture_meV_per_atom": 42}, "notes_on_the_results": {"notes": ["The formation energy is relative to bcc Li, bcc Ba, fcc Sr (ferromagnetic in r²SCAN+rVV10, unlike the real metal; the moments lower that metal by about 8 meV per Sr atom), rhombohedral Bi and rhombohedral Sb.", "No moments survive from a start with parallel spins.", "The band gap is direct, at Γ."], "on_the_method": {"known_error": "On compounds with a large volume per atom in our tests, it missed measured formation enthalpies by 0.06 eV per atom and volumes by 1.7% on average. Its competing phases and elements may have used any of our builds. Put on one zero, their energies agreed within 0.13 meV per atom in nine of ten, but about one magnetic run in fifty ended in another state."}}, "run_times": {"relaxation_and_ground_state": ["The learned potential PET-MAD, first guess at the structure, which DFT may not use (9 atoms): 9 s on 4 vCPUs (AMD EPYC).", "r²SCAN+rVV10 single point, 3 runs (9 atoms): from 7 s (24 k-points) to 22 s (45 k-points, spin-polarised) on 4 vCPUs (Intel Xeon), summing to 42 s.", "r²SCAN+rVV10 relaxation (9 atoms, 45 k-points, 5 steps): 23 s on 4 vCPUs (Intel Xeon).", "r²SCAN+rVV10 single point with band energies, 2 runs (9 atoms, 45 k-points): 9 s (bands at 4 k-points) and 17 s (bands at 44 k-points) on 4 vCPUs (Intel Xeon).", "r²SCAN+rVV10+SOC single point with band energies, 2 runs (9 atoms, 24 k-points): 14 s (bands at 10 k-points) and 23 s (with a search for the band edges over many further k-points) on 16 vCPUs (Intel Xeon).", "Together these used 17 vCPU-minutes."]}}